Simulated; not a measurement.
{"material": "amorphous Hf₀.₆Zr₀.₄O₂ on Ge", "family": "amorphous insulators on silicon, germanium and other cubic channels", "design": {"channel": "Ge", "host": "Hf", "guest": "Zr", "share": 0.4, "nitrogen": 0}, "what": "one periodic stack of amorphous Hf₀.₆Zr₀.₄O₂ and Ge(001), with two interfaces", "formula": "Hf24Zr16Ge88O96", "method": "A stack is periodic, with two abrupt interfaces on Ge(001), and has no native oxide, interlayer, hydrogen or fixed charge. The insulator has just enough extra anions to take the electrons of the faces' cut bonds. The insulator was melted and quenched between the faces by the learned potential PET-MAD, with every mass set to 25 u, under restraints that keep the channel whole, its back bonds free of anions, the anions apart and the film unpolarised. Then r²SCAN relaxed it for up to about eight steps at one k-point, with the channel's inner planes held, and lined up the two sides by the potentials at their atoms. The insulator's edges are medians over 6 cells of the glass alone, which PET-MAD quenched and r²SCAN relaxed. They are from PBE0 with 1/ε∞ of exact exchange, in one snapshot of PET-MAD's zero-point and 300 K vibrations. The channel's edges are HSE06's at r²SCAN's lattice, with the valence edge raised as spin–orbit coupling raises r²SCAN's. The code is our DFT code, but for the channel's lattice and spin–orbit shift and the glass's ε∞, which are VASP's.", "check_against_measurements": {"summary": "This method failed its check, against internal photoemission from one group on 12 channels and photoemission from seven groups on silicon. Between channels, a change in the insulator's conduction edge over the channel's valence edge was 0.68 eV off (root mean square), where 0.5 was allowed and predicting no change gives 0.70. A change of insulator was 0.69 eV off for electrons, against 0.64, and 0.87 for holes, against 0.92. Without silica, both were about twice as far off as predicting no change. Against internal photoemission, the conduction edges of insulators other than silica lay 0.5 eV too low on silicon, on average, and 0.5 eV too high on germanium. Barriers for holes were 0.7 eV too high on average, and Al₂O₃'s and HfO₂'s on silicon 0.9 to 2.3 eV too high. Nine of the alloy channels weren't compared, SiGe among them. The channel's gap, which the barrier for electrons subtracts, is unchecked, as are the density, the permittivity and the bonds.", "properties": {}}, "caveats": ["The potential feels no long-range field, and it sets where the ions near the interface end up, and so the interface's dipole. Melting eight pairs again in r²SCAN moved their mean barriers by up to 0.7 eV, and the standard errors leave that out.", "A stack has a gap if r²SCAN gives it over 0.3 eV at its one k-point. The others are averaged in, and the mean is unsound if they are the majority.", "By our own rule, a cell is partly crystallised if its cations' strongest Bragg peak is over half a perfect crystal's. Glassy ones have 0.15 to 0.4 of it, and some lie between.", "The hybrid's gaps of these glasses can miss those of real films by about 2 eV either way. Silica's is 9.9 eV against a measured 8.9 (Afanas'ev and Stesmans, 2000)."], "against_photoemission": "This very pair wasn't compared. In the check's HfO₂ on Ge, the insulator's conduction edge over the channel's valence edge is 0.52 eV above one group's measured value, and the barrier for holes is within 0.1 eV of what follows from that group's gap of the insulator. This design may miss by another amount.", "this_stack": {"electron_barrier_ev": 2.262, "hole_barrier_ev": 2.918, "r2scan_gap_at_one_k_point_ev": 0.759}, "mean_of_all_stacks": {"electron_barrier_ev": 2.346, "hole_barrier_ev": 2.833, "percent_with_a_gap": 100.0}, "partly_crystallised": false, "strongest_bragg_peak_of_the_cations": 0.185, "mean_atom_of_the_channel_faces": {"bonds_to_insulator_anions": 2.062, "bonds_to_insulator_cations": 0.0, "bonds_along_the_face": 0.0, "share_with_under_four_bonds": 0.0}, "largest_force_left_ev_angstrom": 0.076, "quench_ps": 13.8, "structure_from_learned_potential": {"lattice_angstrom": [[11.361, 0.0, 0.0], [0.0, 11.361, 0.0], [0.0, 0.0, 30.827]], "sites_fractional": [["Ge", 0.9736, 0.9578, 0.4595], ["Ge", 0.2507, 0.2735, 0.4692], ["Ge", 0.0236, 0.5143, 0.4555], ["Ge", 0.2174, 0.7328, 0.4585], ["Ge", 0.5317, 0.021, 0.459], ["Ge", 0.7399, 0.2226, 0.4612], ["Ge", 0.4722, 0.4731, 0.4796], ["Ge", 0.7623, 0.7559, 0.459], ["Ge", 0.1361, 0.3757, 0.4123], ["Ge", 0.3714, 0.1303, 0.4213], ["Ge", 0.1165, 0.8673, 0.4102], ["Ge", 0.3782, 0.6198, 0.423], ["Ge", 0.6182, 0.3736, 0.4232], ["Ge", 0.8767, 0.115, 0.4147], ["Ge", 0.6304, 0.8753, 0.4133], ["Ge", 0.8739, 0.6208, 0.4134], ["Ge", 0.0016, 0.2482, 0.3704], ["Ge", 0.25, 0.0027, 0.3715], ["Ge", 0.9941, 0.7439, 0.366], ["Ge", 0.2581, 0.5051, 0.3693], ["Ge", 0.4961, 0.2518, 0.3722], ["Ge", 0.7517, 0.999, 0.3672], ["Ge", 0.4982, 0.7469, 0.372], ["Ge", 0.7431, 0.4947, 0.3716], ["Ge", 0.125, 0.125, 0.3225], ["Ge", 0.375, 0.375, 0.3225], ["Ge", 0.125, 0.625, 0.3225], ["Ge", 0.375, 0.875, 0.3225], ["Ge", 0.625, 0.125, 0.3225], ["Ge", 0.875, 0.375, 0.3225], ["Ge", 0.625, 0.625, 0.3225], ["Ge", 0.875, 0.875, 0.3225], ["Ge", 0.0, 0.0, 0.2764], ["Ge", 0.25, 0.25, 0.2764], ["Ge", 0.0, 0.5, 0.2764], ["Ge", 0.25, 0.75, 0.2764], ["Ge", 0.5, 0.0, 0.2764], ["Ge", 0.75, 0.25, 0.2764], ["Ge", 0.5, 0.5, 0.2764], ["Ge", 0.75, 0.75, 0.2764], ["Ge", 0.125, 0.375, 0.2303], ["Ge", 0.375, 0.125, 0.2303], ["Ge", 0.125, 0.875, 0.2303], ["Ge", 0.375, 0.625, 0.2303], ["Ge", 0.625, 0.375, 0.2303], ["Ge", 0.875, 0.125, 0.2303], ["Ge", 0.625, 0.875, 0.2303], ["Ge", 0.875, 0.625, 0.2303], ["Ge", 0.0, 0.25, 0.1843], ["Ge", 0.25, 0.0, 0.1843], ["Ge", 0.0, 0.75, 0.1843], ["Ge", 0.25, 0.5, 0.1843], ["Ge", 0.5, 0.25, 0.1843], ["Ge", 0.75, 0.0, 0.1843], ["Ge", 0.5, 0.75, 0.1843], ["Ge", 0.75, 0.5, 0.1843], ["Ge", 0.125, 0.125, 0.1382], ["Ge", 0.375, 0.375, 0.1382], ["Ge", 0.125, 0.625, 0.1382], ["Ge", 0.375, 0.875, 0.1382], ["Ge", 0.625, 0.125, 0.1382], ["Ge", 0.875, 0.375, 0.1382], ["Ge", 0.625, 0.625, 0.1382], ["Ge", 0.875, 0.875, 0.1382], ["Ge", 0.0025, 0.9985, 0.0902], ["Ge", 0.255, 0.2491, 0.0925], ["Ge", 0.9993, 0.4988, 0.0921], ["Ge", 0.2541, 0.7534, 0.0915], ["Ge", 0.5017, 0.9978, 0.0902], ["Ge", 0.7523, 0.2514, 0.0926], ["Ge", 0.4983, 0.5015, 0.0911], ["Ge", 0.7522, 0.7499, 0.0911], ["Ge", 0.1319, 0.377, 0.049], ["Ge", 0.3783, 0.1276, 0.0447], ["Ge", 0.1351, 0.8785, 0.0436], ["Ge", 0.3907, 0.6432, 0.045], ["Ge", 0.6282, 0.3763, 0.0471], ["Ge", 0.8789, 0.1314, 0.0465], ["Ge", 0.635, 0.8778, 0.0443], ["Ge", 0.8823, 0.6295, 0.0455], ["Ge", 0.0191, 0.2428, 0.0018], ["Ge", 0.2321, 0.0318, 0.9976], ["Ge", 0.0282, 0.733, 0.9995], ["Ge", 0.2372, 0.5318, 0.0095], ["Ge", 0.5377, 0.2227, 0.002], ["Ge", 0.7519, 0.0148, 0.9998], ["Ge", 0.5089, 0.7718, 0.9931], ["Ge", 0.7329, 0.5233, 0.0029], ["Hf", 0.4031, 0.9129, 0.9172], ["Zr", 0.9698, 0.9076, 0.6796], ["O", 0.6399, 0.166, 0.8255], ["O", 0.0201, 0.7362, 0.5586], ["O", 0.4183, 0.9983, 0.6341], ["O", 0.7383, 0.2305, 0.9029], ["Hf", 0.1101, 0.613, 0.6746], ["Hf", 0.8475, 0.494, 0.7493], ["O", 0.7118, 0.6032, 0.7798], ["Hf", 0.1329, 0.5728, 0.7775], ["Hf", 0.9133, 0.8963, 0.9046], ["O", 0.8976, 0.2961, 0.846], ["Zr", 0.717, 0.9721, 0.7261], ["Hf", 0.9825, 0.2678, 0.5347], ["O", 0.8355, 0.9956, 0.8585], ["O", 0.5998, 0.2512, 0.6914], ["O", 0.7928, 0.7302, 0.8965], ["O", 0.4681, 0.7454, 0.6527], ["O", 0.3194, 0.8768, 0.6981], ["Zr", 0.3856, 0.6353, 0.858], ["O", 0.4238, 0.4983, 0.6282], ["O", 0.6742, 0.4905, 0.6146], ["Zr", 0.5888, 0.7375, 0.7864], ["Zr", 0.6099, 0.2335, 0.7545], ["Hf", 0.3359, 0.9291, 0.5386], ["O", 0.6742, 0.0157, 0.6015], ["O", 0.0147, 0.2582, 0.6698], ["O", 0.9277, 0.9373, 0.6172], ["Hf", 0.8452, 0.365, 0.9058], ["O", 0.6331, 0.1226, 0.4829], ["Zr", 0.8172, 0.139, 0.8272], ["Zr", 0.816, 0.1073, 0.6154], ["O", 0.3779, 0.2274, 0.8741], ["O", 0.2135, 0.1821, 0.8187], ["O", 0.2187, 0.6776, 0.8201], ["O", 0.1414, 0.2415, 0.5072], ["O", 0.7541, 0.4818, 0.947], ["O", 0.9672, 0.5544, 0.8073], ["O", 0.7063, 0.3804, 0.7781], ["Hf", 0.4022, 0.387, 0.9182], ["O", 0.9428, 0.3431, 0.7584], ["Zr", 0.369, 0.1631, 0.6095], ["O", 0.0063, 0.7697, 0.8626], ["O", 0.7755, 0.2778, 0.6228], ["O", 0.9843, 0.3769, 0.5835], ["O", 0.6949, 0.6699, 0.4987], ["Hf", 0.4079, 0.6102, 0.6854], ["Hf", 0.9526, 0.18, 0.7233], ["O", 0.3008, 0.766, 0.8947], ["O", 0.8647, 0.859, 0.4824], ["O", 0.1956, 0.9152, 0.5904], ["O", 0.9815, 0.3246, 0.9524], ["Hf", 0.6471, 0.6353, 0.915], ["O", 0.8477, 0.0711, 0.6818], ["O", 0.479, 0.5497, 0.9114], ["O", 0.3942, 0.8793, 0.9825], ["Hf", 0.184, 0.2931, 0.6779], ["O", 0.2055, 0.5208, 0.5656], ["O", 0.4833, 0.2903, 0.6008], ["O", 0.8205, 0.9699, 0.9524], ["O", 0.4151, 0.8308, 0.5814], ["O", 0.679, 0.877, 0.7791], ["O", 0.9879, 0.5016, 0.8988], ["O", 0.1609, 0.8909, 0.7939], ["O", 0.469, 0.7193, 0.739], ["Zr", 0.5703, 0.3873, 0.6504], ["O", 0.8167, 0.4659, 0.6889], ["O", 0.2636, 0.655, 0.6441], ["O", 0.3243, 0.1678, 0.6795], ["O", 0.2949, 0.9828, 0.8659], ["Hf", 0.5725, 0.1846, 0.8851], ["O", 0.7846, 0.1329, 0.7581], ["O", 0.9421, 0.1264, 0.5701], ["O", 0.5052, 0.5129, 0.535], ["Hf", 0.1389, 0.409, 0.9191], ["O", 0.282, 0.0343, 0.943], ["O", 0.247, 0.2748, 0.9355], ["O", 0.5264, 0.0262, 0.9022], ["O", 0.4487, 0.2823, 0.7744], ["O", 0.2852, 0.4755, 0.9591], ["Hf", 0.1707, 0.8509, 0.858], ["O", 0.1391, 0.2254, 0.7401], ["Hf", 0.0558, 0.2912, 0.8096], ["Zr", 0.3139, 0.8068, 0.7633], ["Hf", 0.8495, 0.439, 0.624], ["Hf", 0.0315, 0.5602, 0.5609], ["O", 0.4237, 0.7845, 0.8162], ["Hf", 0.1724, 0.063, 0.7707], ["Zr", 0.3512, 0.3414, 0.8195], ["O", 0.54, 0.7773, 0.9333], ["O", 0.0027, 0.5594, 0.6294], ["Zr", 0.571, 0.8772, 0.6181], ["O", 0.4378, 0.5114, 0.8102], ["O", 0.0999, 0.7941, 0.6679], ["O", 0.5928, 0.9317, 0.6824], ["O", 0.0071, 0.5881, 0.7291], ["O", 0.757, 0.5023, 0.8673], ["O", 0.5329, 0.3638, 0.8636], ["O", 0.116, 0.6068, 0.9843], ["Hf", 0.9108, 0.6228, 0.8635], ["O", 0.0744, 0.9825, 0.8891], ["O", 0.8418, 0.5532, 0.5682], ["Zr", 0.032, 0.9045, 0.565], ["O", 0.5584, 0.0657, 0.7448], ["O", 0.2417, 0.6581, 0.7331], ["O", 0.5135, 0.2785, 0.9485], ["O", 0.6418, 0.1182, 0.9843], ["O", 0.1173, 0.6249, 0.4795], ["O", 0.2422, 0.8177, 0.5043], ["Zr", 0.6756, 0.605, 0.5596], ["Zr", 0.3473, 0.4333, 0.5768], ["O", 0.3544, 0.3703, 0.4995], ["O", 0.0546, 0.0242, 0.7199], ["O", 0.6364, 0.6376, 0.9835], ["O", 0.8281, 0.2689, 0.504], ["O", 0.2786, 0.4642, 0.8753], ["O", 0.5243, 0.4889, 0.7008], ["O", 0.5803, 0.6536, 0.8499], ["O", 0.9934, 0.1284, 0.7945], ["O", 0.105, 0.2859, 0.8749], ["O", 0.0461, 0.9907, 0.5078], ["O", 0.9917, 0.4535, 0.5066], ["O", 0.3304, 0.1005, 0.5525], ["O", 0.8376, 0.8453, 0.7108], ["O", 0.1888, 0.4147, 0.7948], ["Hf", 0.2177, 0.1362, 0.8898], ["O", 0.2027, 0.4592, 0.6912], ["Zr", 0.4286, 0.0267, 0.7021], ["O", 0.4768, 0.9387, 0.5017], ["Hf", 0.6205, 0.4783, 0.8223], ["O", 0.2493, 0.3004, 0.613], ["O", 0.9916, 0.7923, 0.9504], ["Hf", 0.298, 0.8242, 0.6359], ["O", 0.3334, 0.0036, 0.7597], ["O", 0.1046, 0.122, 0.9838], ["O", 0.6646, 0.7496, 0.591]]}, "structure_after_r2scan": {"lattice_angstrom": [[11.361, 0.0, 0.0], [0.0, 11.361, 0.0], [0.0, 0.0, 30.827]], "sites_fractional": [["Ge", 0.9727, 0.9572, 0.4596], ["Ge", 0.2464, 0.2725, 0.4662], ["Ge", 0.0237, 0.5169, 0.4547], ["Ge", 0.2193, 0.7325, 0.4533], ["Ge", 0.5319, 0.0223, 0.4588], ["Ge", 0.7371, 0.2252, 0.4578], ["Ge", 0.4691, 0.4717, 0.4757], ["Ge", 0.7602, 0.7564, 0.4574], ["Ge", 0.1321, 0.3768, 0.4112], ["Ge", 0.3695, 0.1276, 0.4217], ["Ge", 0.1139, 0.8694, 0.409], ["Ge", 0.3784, 0.6188, 0.4209], ["Ge", 0.6152, 0.3729, 0.4214], ["Ge", 0.8765, 0.115, 0.4148], ["Ge", 0.6279, 0.8761, 0.413], ["Ge", 0.8722, 0.6206, 0.4134], ["Ge", 0.0002, 0.2471, 0.3692], ["Ge", 0.2494, 0.0024, 0.3703], ["Ge", 0.9928, 0.743, 0.3654], ["Ge", 0.2567, 0.5041, 0.368], ["Ge", 0.4936, 0.2496, 0.3714], ["Ge", 0.7518, 0.9981, 0.3668], ["Ge", 0.4986, 0.7469, 0.3704], ["Ge", 0.7422, 0.4949, 0.3705], ["Ge", 0.125, 0.125, 0.3225], ["Ge", 0.375, 0.375, 0.3225], ["Ge", 0.125, 0.625, 0.3225], ["Ge", 0.375, 0.875, 0.3225], ["Ge", 0.625, 0.125, 0.3225], ["Ge", 0.875, 0.375, 0.3225], ["Ge", 0.625, 0.625, 0.3225], ["Ge", 0.875, 0.875, 0.3225], ["Ge", 0.0, 0.0, 0.2764], ["Ge", 0.25, 0.25, 0.2764], ["Ge", 0.0, 0.5, 0.2764], ["Ge", 0.25, 0.75, 0.2764], ["Ge", 0.5, 0.0, 0.2764], ["Ge", 0.75, 0.25, 0.2764], ["Ge", 0.5, 0.5, 0.2764], ["Ge", 0.75, 0.75, 0.2764], ["Ge", 0.125, 0.375, 0.2303], ["Ge", 0.375, 0.125, 0.2303], ["Ge", 0.125, 0.875, 0.2303], ["Ge", 0.375, 0.625, 0.2303], ["Ge", 0.625, 0.375, 0.2303], ["Ge", 0.875, 0.125, 0.2303], ["Ge", 0.625, 0.875, 0.2303], ["Ge", 0.875, 0.625, 0.2303], ["Ge", 0.0, 0.25, 0.1843], ["Ge", 0.25, 0.0, 0.1843], ["Ge", 0.0, 0.75, 0.1843], ["Ge", 0.25, 0.5, 0.1843], ["Ge", 0.5, 0.25, 0.1843], ["Ge", 0.75, 0.0, 0.1843], ["Ge", 0.5, 0.75, 0.1843], ["Ge", 0.75, 0.5, 0.1843], ["Ge", 0.125, 0.125, 0.1382], ["Ge", 0.375, 0.375, 0.1382], ["Ge", 0.125, 0.625, 0.1382], ["Ge", 0.375, 0.875, 0.1382], ["Ge", 0.625, 0.125, 0.1382], ["Ge", 0.875, 0.375, 0.1382], ["Ge", 0.625, 0.625, 0.1382], ["Ge", 0.875, 0.875, 0.1382], ["Ge", 0.0016, 0.9994, 0.091], ["Ge", 0.2536, 0.2501, 0.0922], ["Ge", 0.9974, 0.4996, 0.092], ["Ge", 0.2525, 0.7537, 0.0912], ["Ge", 0.501, 0.9976, 0.0904], ["Ge", 0.7503, 0.2521, 0.093], ["Ge", 0.4969, 0.5017, 0.0911], ["Ge", 0.7507, 0.7496, 0.0913], ["Ge", 0.1274, 0.3761, 0.0478], ["Ge", 0.3758, 0.1258, 0.0442], ["Ge", 0.1293, 0.8777, 0.0434], ["Ge", 0.3856, 0.6391, 0.0438], ["Ge", 0.6241, 0.3739, 0.0466], ["Ge", 0.8752, 0.1298, 0.0471], ["Ge", 0.6321, 0.8757, 0.044], ["Ge", 0.877, 0.6275, 0.0446], ["Ge", 0.0142, 0.2392, 0.0018], ["Ge", 0.2279, 0.0297, 0.9987], ["Ge", 0.0204, 0.7346, 0.9992], ["Ge", 0.2301, 0.5304, 0.0081], ["Ge", 0.5344, 0.2196, 0.0015], ["Ge", 0.749, 0.0144, 0.0003], ["Ge", 0.5032, 0.7698, 0.9943], ["Ge", 0.7264, 0.5207, 0.0028], ["Hf", 0.3956, 0.9071, 0.9182], ["Zr", 0.9636, 0.8977, 0.6787], ["O", 0.6225, 0.1565, 0.8233], ["O", 0.0186, 0.73, 0.558], ["O", 0.4244, 0.0, 0.6282], ["O", 0.7274, 0.226, 0.8973], ["Hf", 0.1059, 0.6037, 0.6783], ["Hf", 0.8338, 0.4854, 0.7488], ["O", 0.6896, 0.588, 0.777], ["Hf", 0.1084, 0.5733, 0.7827], ["Hf", 0.9081, 0.8991, 0.9038], ["O", 0.8893, 0.2956, 0.8448], ["Zr", 0.7083, 0.9601, 0.7259], ["Hf", 0.9763, 0.2731, 0.5315], ["O", 0.8264, 0.997, 0.858], ["O", 0.5486, 0.2111, 0.6878], ["O", 0.7784, 0.7255, 0.8972], ["O", 0.4842, 0.7348, 0.6471], ["O", 0.3308, 0.8739, 0.6916], ["Zr", 0.3672, 0.6233, 0.8574], ["O", 0.4289, 0.4858, 0.6217], ["O", 0.6657, 0.4832, 0.6107], ["Zr", 0.5684, 0.7213, 0.7846], ["Zr", 0.5919, 0.2205, 0.7528], ["Hf", 0.3394, 0.9216, 0.5361], ["O", 0.6847, 0.0153, 0.5989], ["O", 0.9962, 0.2409, 0.6667], ["O", 0.9367, 0.9461, 0.6162], ["Hf", 0.8335, 0.3615, 0.9043], ["O", 0.6325, 0.1263, 0.4811], ["Zr", 0.8022, 0.1401, 0.827], ["Zr", 0.8186, 0.1103, 0.6161], ["O", 0.3667, 0.2174, 0.8732], ["O", 0.204, 0.1778, 0.8165], ["O", 0.1913, 0.6595, 0.8309], ["O", 0.1342, 0.242, 0.5035], ["O", 0.7458, 0.4764, 0.9471], ["O", 0.9398, 0.5585, 0.8077], ["O", 0.6895, 0.365, 0.7781], ["Hf", 0.3913, 0.3793, 0.9179], ["O", 0.9275, 0.3338, 0.7575], ["Zr", 0.3504, 0.1551, 0.6043], ["O", 0.9934, 0.7714, 0.862], ["O", 0.7501, 0.2776, 0.628], ["O", 0.9698, 0.3746, 0.5831], ["O", 0.6937, 0.6685, 0.497], ["Hf", 0.4352, 0.5944, 0.6773], ["Hf", 0.9397, 0.1695, 0.7232], ["O", 0.2999, 0.7621, 0.8945], ["O", 0.8622, 0.8592, 0.4807], ["O", 0.2028, 0.8991, 0.5887], ["O", 0.9725, 0.3166, 0.9515], ["Hf", 0.6328, 0.63, 0.9148], ["O", 0.8372, 0.0606, 0.6821], ["O", 0.4664, 0.5432, 0.9113], ["O", 0.3883, 0.8777, 0.9839], ["Hf", 0.1662, 0.2823, 0.6737], ["O", 0.203, 0.5229, 0.5667], ["O", 0.4715, 0.275, 0.5939], ["O", 0.8199, 0.9738, 0.9526], ["O", 0.422, 0.8227, 0.5787], ["O", 0.6644, 0.856, 0.7761], ["O", 0.9785, 0.4953, 0.8978], ["O", 0.1616, 0.884, 0.7936], ["O", 0.4534, 0.6966, 0.7342], ["Zr", 0.5711, 0.3558, 0.643], ["O", 0.8064, 0.4626, 0.6881], ["O", 0.273, 0.6465, 0.6531], ["O", 0.298, 0.154, 0.6722], ["O", 0.2875, 0.9756, 0.8659], ["Hf", 0.5582, 0.177, 0.883], ["O", 0.7706, 0.1256, 0.7571], ["O", 0.9288, 0.1376, 0.5674], ["O", 0.5032, 0.5108, 0.5305], ["Hf", 0.1262, 0.3981, 0.9187], ["O", 0.2729, 0.0273, 0.9433], ["O", 0.2372, 0.2668, 0.9351], ["O", 0.5186, 0.0187, 0.9014], ["O", 0.4356, 0.2745, 0.7739], ["O", 0.2701, 0.4712, 0.9569], ["Hf", 0.1657, 0.841, 0.857], ["O", 0.1249, 0.2168, 0.7371], ["Hf", 0.0444, 0.284, 0.8084], ["Zr", 0.3056, 0.8079, 0.7549], ["Hf", 0.8388, 0.4403, 0.6237], ["Hf", 0.0271, 0.5559, 0.5636], ["O", 0.3991, 0.769, 0.8102], ["Hf", 0.1618, 0.0567, 0.7694], ["Zr", 0.3355, 0.3331, 0.819], ["O", 0.5314, 0.773, 0.9345], ["O", 0.998, 0.5524, 0.6313], ["Zr", 0.5777, 0.8796, 0.6143], ["O", 0.4261, 0.5032, 0.8087], ["O", 0.089, 0.7817, 0.6654], ["O", 0.5914, 0.9311, 0.6789], ["O", 0.9935, 0.5717, 0.7293], ["O", 0.7432, 0.4968, 0.867], ["O", 0.5175, 0.3569, 0.8632], ["O", 0.1122, 0.6122, 0.9845], ["Hf", 0.8988, 0.6236, 0.866], ["O", 0.0684, 0.9811, 0.8883], ["O", 0.8377, 0.5563, 0.5687], ["Zr", 0.0369, 0.8961, 0.5652], ["O", 0.5479, 0.0496, 0.7462], ["O", 0.1999, 0.6715, 0.7396], ["O", 0.5047, 0.271, 0.9477], ["O", 0.64, 0.1177, 0.9836], ["O", 0.12, 0.6275, 0.4753], ["O", 0.2502, 0.8169, 0.4991], ["Zr", 0.6718, 0.6038, 0.5577], ["Zr", 0.3413, 0.4255, 0.5724], ["O", 0.3486, 0.3722, 0.496], ["O", 0.042, 0.0118, 0.7207], ["O", 0.6261, 0.6315, 0.9836], ["O", 0.8258, 0.2797, 0.4995], ["O", 0.2714, 0.4517, 0.8736], ["O", 0.5364, 0.4581, 0.6939], ["O", 0.5644, 0.6473, 0.849], ["O", 0.9802, 0.1228, 0.7938], ["O", 0.0954, 0.2757, 0.8741], ["O", 0.044, 0.9841, 0.509], ["O", 0.9944, 0.4585, 0.5068], ["O", 0.3136, 0.0916, 0.5474], ["O", 0.8281, 0.8348, 0.7082], ["O", 0.1708, 0.4129, 0.7946], ["Hf", 0.2067, 0.1258, 0.89], ["O", 0.1896, 0.445, 0.6894], ["Zr", 0.4301, 0.037, 0.6964], ["O", 0.4869, 0.9411, 0.5036], ["Hf", 0.6071, 0.4683, 0.8217], ["O", 0.2374, 0.2987, 0.6084], ["O", 0.9839, 0.7885, 0.9489], ["Hf", 0.3097, 0.8092, 0.6327], ["O", 0.3178, 0.0049, 0.7513], ["O", 0.0982, 0.1166, 0.9846], ["O", 0.6711, 0.7512, 0.5881]]}, "definitions": "The barrier for holes is the channel's valence edge less the insulator's, and that for electrons is the insulator's conduction edge less the channel's. By our own rule, the glass's valence edge passes over one filled level for every 20 anions, which in oxides usually puts it 0.2 to 0.7 eV under the highest, and with nitrogen can put it further. Its conduction edge passes over up to as many empty levels that are spread over fewer than ten atoms.", "run_times": ["r²SCAN and HSE06 on the channel's crystal in our DFT code (8 atoms): 44 s on 16 vCPUs (Intel Xeon).", "melt, quench and vibrations of the glass with PET-MAD, 6 runs (99 atoms): 1,323 to 3,395 s each on 4 vCPUs (AMD EPYC, Intel Xeon).", "r²SCAN relaxation of the glass in our DFT code, 6 runs (99 atoms): 97 to 280 s each on 16 vCPUs (AMD EPYC, Intel Xeon).", "levels of the glass in our DFT code, once with HSE06 and twice with dielectric-dependent PBE0, 6 runs (99 atoms): 339 to 911 s each on 16 vCPUs (AMD EPYC, Intel Xeon).", "melt and quench of the insulator on the channel with PET-MAD, 10 runs (224 atoms): 1,032 to 2,137 s each on 16 vCPUs (AMD EPYC).", "r²SCAN relaxation of the stack in our DFT code, 10 runs (224 atoms): 216 to 838 s each on 16 vCPUs (AMD EPYC, Intel Xeon)."]}